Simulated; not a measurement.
{"formula": "DyAsTe", "space_group": "Pnma", "property": "effective masses", "method": {"name": "r²SCAN without spin–orbit coupling or phonons, as the bare bands' conductivity masses, averaged over each edge's carriers at 300 K", "program": "Our DFT code and BoltzTraP2 26.3.1", "known_error": "We have no test with 4f electrons in the core, and in our tests against HSE06 with spin–orbit coupling, r²SCAN's mean masses were 8% off for the electrons of 12 semiconductors and 13% off for the holes of nine, which were mostly too light."}, "notes": ["A carrier's mass is the harmonic mean over directions.", "The distance to the next band is the least at one k-point, among the states within 0.1 eV of the edge.", "Spin–orbit coupling on its heavy atoms can change the masses markedly.", "Real 4f levels, which are left out, can lie within the gap, and then take the place of a band edge.", "Coordinates of k are in the reciprocal axes of the conventional cell.", "The remaining notes are on the crystal's structure and ground state.", "Dy is calculated as trivalent, with its 4f electrons held in the core, so their moment and levels are left out. Its PAW file is pslibrary's, regenerated with an added f projector that was set by agreement with VASP.", "The ground state's values with spin–orbit coupling are our DFT code's without it, plus the changes that VASP finds in r²SCAN, since our DFT code can't add it with our PAW files that hold 4f electrons in the core."], "caution": "The crystal's structure or ground state is in some doubt; see the notes after the results.", "structure": {"cell": {"a": 7.534, "b": 4.049, "c": 9.917}, "sites": [["Dy", "4c", 0.2314, 0.25, 0.1583], ["As", "4c", 0.0958, 0.25, 0.4607], ["Te", "4c", 0.0846, 0.25, 0.8511]], "relaxed_in": "r²SCAN", "starting_structure": "a measured one from the Crystallography Open Database"}, "values": {"electron_mass_mₑ": 0.2, "electron_masses_by_direction_mₑ": {"along b": 0.19, "along c": 0.19, "along a": 0.23}, "electron_density_of_states_mass_mₑ": 0.32, "effective_density_of_conduction_states_at_300_K_per_cm3": 4.5e+18, "conduction_bottom_at": "zone-boundary point k = (0.5, 0, 0.5)", "distance_to_the_next_conduction_band_eV": 0.0, "hole_mass_mₑ": 0.36, "hole_masses_by_direction_mₑ": {"along a": 0.23, "along b": 0.36, "along c": 0.99}, "hole_density_of_states_mass_mₑ": 1.3, "effective_density_of_valence_states_at_300_K_per_cm3": 3.6e+19, "valence_top_at": "near k = (0.3, 0, 0)", "distance_to_the_next_valence_band_eV": 0.0}, "ground_state": {"method": "r²SCAN", "program": "our DFT code", "energy_above_hull_meV_per_atom": 0, "magnetic_order_without_4f_moments": "none"}, "notes_on_the_results": {"notes": ["Two bands meet at the conduction bottom.", "The remaining notes are on the crystal's structure and ground state.", "The ground state's band edges weren't searched for again with spin–orbit coupling, so its gap with that may be too wide.", "Without spin–orbit coupling, a narrow gap in r²SCAN of a compound of Sb, Te, Hg or Tl can be too wide as well as too narrow."]}, "run_times": {"this_property": ["Our DFT code, r²SCAN single point with band energies, 2 runs (12 atoms, 72 k-points): 13 s (bands at 1 k-point) and 26 s (bands at 40 k-points) on 4 vCPUs (AMD EPYC).", "Our DFT code, r²SCAN single point with band energies, 5 runs (12 atoms, 72 k-points): from 17 s (bands at 259 k-points) to 25 s (bands at 320 k-points) on 16 vCPUs (AMD EPYC), summing to 1.9 min.", "BoltzTraP2, band interpolation and Boltzmann transport (12 atoms, 4 bands, 644 irreducible k-points): 19 s on 4 vCPUs (AMD EPYC).", "Together these used 33 vCPU-minutes."]}}